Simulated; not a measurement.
{"formula": "BaBi2S4", "space_group": "Cmcm", "property": "spin–orbit splittings at the band edges", "method": {"name": "r²SCAN with spin–orbit coupling", "program": "dft", "known_error": "In our tests on 11 semiconductors with no atom heavier than tellurium, r²SCAN's split-off energies were typically 5% under the measured ones (in Carrier and Wei, arXiv:cond-mat/0403409), while its gaps are usually too narrow, and its spin splittings have had only one test against measurement (Sakano et al., arXiv:1205.3005)."}, "notes": ["The bands, and so the gap, were made self-consistent with spin–orbit coupling, with no atom moved.", "The crystal has an inversion, which with time reversal keeps every level twofold, so no band's spins are split.", "Coordinates of k are in the reciprocal axes of the conventional cell.", "The remaining notes are on the crystal's structure and ground state.", "The ground state's two gaps alone don't show whether spin–orbit coupling has inverted the bands.", "Without spin–orbit coupling, the gap in r²SCAN+rVV10 of a compound of Pb, Bi or Po can be far wider than the real one, as it is in PbTe and Bi₂Te₃.", "With spin–orbit coupling a gap in r²SCAN+rVV10 is usually too narrow, unless the bands are inverted, so it needn't be nearer the real one than the gap without."], "caution": "Some of these results are doubtful; see the notes after them.", "values": {"r²SCAN_gap_without_the_coupling_eV": 1.2, "r²SCAN_gap_with_the_coupling_eV": 0.52, "valence_top_at": "zone-boundary point k = (0, 1, 0)", "conduction_bottom_at": "zone-boundary point k = (0, 1, 0)", "valence_spin_splitting_meV": 0, "valence_spin_splitting_coefficient_α_eV_Å": 0, "conduction_spin_splitting_meV": 0, "conduction_spin_splitting_coefficient_α_eV_Å": 0}, "structure": {"cell": {"a": 4.101, "b": 13.447, "c": 13.808}, "sites": [["Ba", "4c", 0, 0.112, 0.25], ["Bi", "8f", 0, 0.3659, 0.0696], ["S", "4a", 0, 0, 0], ["S", "4c", 0, 0.4428, 0.25], ["S", "8f", 0, 0.2674, 0.6142]], "relaxed_in": "r²SCAN+rVV10", "starting_structure": "a calculated one from the Alexandria database"}, "ground_state": {"method": "r²SCAN+rVV10", "program": "dft", "energy_above_hull_meV_per_atom": 32, "magnetic_order": "none"}, "notes_on_the_results": {"notes": ["In so narrow a gap the coupling may have inverted the bands, which this calculation doesn't check.", "Without the coupling, the conduction edge at the zone-boundary point k = (0, 1, 0) has three levels within 829 meV. With it, the second pair of levels there lies 484 meV higher than the first, and the third 1.58 eV higher. The closest fit to one threefold level has a split-off energy of 1.16 eV, with the reverse of the coupling's sign in p orbitals. That doesn't count as a value, since levels so far apart may be unrelated, and fit by chance.", "Without the coupling, the valence edge isn't a threefold level that lies clear of the other bands, so it gets no split-off energy.", "The remaining notes are on the crystal's structure and ground state.", "The crystal lies 32 meV per atom above another structure of this formula, one from the Materials Project in space group P-6."]}, "run_times": {"this_property": ["r²SCAN single point, 2 runs (14 atoms): 9 s (24 k-points) and 13 s (96 k-points) on 4 vCPUs (AMD EPYC).", "r²SCAN single point with band energies (14 atoms, 24 k-points, bands at 60 k-points): 9 s on 16 vCPUs (AMD EPYC).", "r²SCAN single point with band energies (14 atoms, 24 k-points, bands at 19 k-points): 13 s on 4 vCPUs (AMD EPYC).", "r²SCAN+SOC single point with band energies (14 atoms, 24 k-points, with a search for the band edges over many further k-points): 16 s on 16 vCPUs (AMD EPYC).", "Together these used 9.0 vCPU-minutes."]}}